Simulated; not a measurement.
{"formula": "ZnAl2Te4", "space_group": "I-4", "property": "vacancy", "of": {"defect": "Al vacancy", "site": ["Al", "2c", 0, 0.5, 0.25], "charge": 0}, "method": {"name": "r²SCAN+rVV10 supercell, relaxed in a fixed cell", "program": "dft", "known_error": "In 25 pure metals the vacancy's energy was 0.3 eV from the measured one on average and up to 1.1 eV off, and five vacancies other than O's in compounds with a gap were 0.2 to 1.1 eV too low; no alloy or metallic compound was checked, and of magnetic compounds only two oxides, whose O vacancies were 0.3 and 0.9 eV too high."}, "notes": ["It is in a supercell of 63 atoms that repeats every 11.8 Å.", "In the compound the chemical potential of Al is at most its element's, and wherever it is lower, the vacancy costs less by as much.", "Only the neutral defect was calculated, though in a crystal with a gap a charged one may cost less.", "An element's sites are numbered in the order in which the structure lists them.", "The values leave out spin–orbit coupling.", "The remaining notes are on the crystal's structure and ground state.", "The gap in r²SCAN+rVV10 is typically 20 to 30% too narrow, by our tests.", "With spin–orbit coupling a gap in r²SCAN+rVV10 is usually too narrow, so it needn't be nearer the real one than the gap without."], "structure": {"cell": {"a": 6, "c": 11.829}, "sites": [["Zn", "2a", 0, 0, 0], ["Al", "2b", 0, 0, 0.5], ["Al", "2c", 0, 0.5, 0.25], ["Te", "8g", 0.2349, 0.2617, 0.6328]], "relaxed_in": "r²SCAN+rVV10", "starting_structure": "a calculated one from the Materials Project"}, "values": {"formation_energy_with_its_atom_put_in_its_element_eV": 2.8, "the_same_with_no_atom_moved_eV": 3.82, "element_as": "fcc Al (space group Fm-3m)", "change_of_net_moment_muB": 1.0}, "ground_state": {"method": "r²SCAN+rVV10", "program": "dft", "energy_above_hull_meV_per_atom": 0, "magnetic_order": "none"}, "notes_on_the_results": {"notes": ["Of the sites that DFT relaxed, the cheapest is Al2.", "Relaxing moves the nearest atoms: 4 Te by 0.31 to 0.52 Å inwards. The distances that shorten by 0.4 Å or more, to under 3.6 Å, are 1 Te–Te from 4.47 to 2.85 Å and 1 Te–Te from 4.47 to 3.57 Å.", "The crystal's gap in r²SCAN+rVV10 is 2.05 eV, and the vacancy leaves 3.0 empty states in it, about 1.1 eV above the valence band. Its filled levels lie up to about 0.2 eV above the valence band.", "A learned potential (PET-OMat) gave DFT its first guesses, and found no other low minimum by pushing the atoms around this vacancy. Six further starting structures for DFT had a new bond between two of the vacancy's anions, or one anion moved into the empty site. One of the first kind gave the lowest form, though those anions moved apart again. Also relaxed: Al2 from its first guess, 0.21 eV higher (its largest move is Te's 0.66 Å, its shortest new contact is Te–Te at 3.18 Å and its highest filled level lies about 0.6 eV above the valence band); Al1 from its first guess, 0.78 eV higher (its largest move is Te's 0.16 Å); Al1 from a starting structure with bonded anions, 0.86 eV higher (its largest move is Te's 0.98 Å and its shortest new contact is Te–Te at 3.02 Å); Al1 from a pushed guess, 0.92 eV higher."]}, "run_times": {"this_property": ["The learned potential PET-OMat, relaxations of a supercell with a vacancy (62 atoms, 2 defect positions): 40 s on 16 vCPUs (Intel Xeon).", "r²SCAN+rVV10 relaxation in a fixed cell, 21 runs (4 k-points): from 30 s (62 atoms, 5 steps) to 1.8 min (62 atoms, 12 steps) on 16 vCPUs (Intel Xeon), summing to 22 min.", "r²SCAN+rVV10 single point, 28 runs (62 atoms, spin-polarised): from 28 s (4 k-points) to 2.7 min (3×3×3 k-mesh) on 16 vCPUs, summing to 25 min.", "r²SCAN+rVV10 single point, 2 runs (7 atoms): 7 s (36 k-points) and 13 s (243 k-points) on 4 vCPUs (AMD EPYC).", "Together these used 13 vCPU-hours.", "Its runs, timed or not, include those on the perfect crystal, but not any shared ones behind its element's energy."]}}